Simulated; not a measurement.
{"material": "amorphous SiO₂/largely crystalline HfO₂ with an oxide layer of 75% Sm and 25% Zr", "family": "dipole layers between amorphous silica and largely crystalline hafnia", "design": {"dopant": "Zr", "codopant": "Sm", "share": 75}, "added_cations_1e14_per_cm2": {"Sm": 5.44, "Zr": 1.81}, "method": "Learned potentials made this structure. NEP89 quenched the two films, and PET-MAD relaxed them, and then, with every mass set to 25 u, melted the middle of the stack at 5000 K, held it at 3200 K for 4.5 ps, cooled it to 1400 K in 9 ps and then to 100 K, and relaxed it. r²SCAN in our DFT code at 500 eV (PAW, Γ point, dipole correction) then relaxed it for up to 12 steps, towards 0.12 eV/Å. Atoms tagged 0 stayed where the potentials put them, and those tagged 2 moved as one body. The undoped stacks' and crystalline oxides' values were calculated beforehand in our DFT code, with the same PAW files. A threshold shift is the vacuum step of a blank, which is the same stack with a layer of HfO₂, less this stack's. The learned potential is poor for open 4f shells, so it melted Y in place of Sm, and only the DFT relaxation tells the two apart. There Sm is trivalent, with its 4f electrons held in the core, so their levels are left out of the gap.", "check_against_measurements": "This method missed its check: for six elements, differences between mean shifts were 0.32 V off, where 0.25 was allowed and predicting no change gives 0.44. That supports a large change's direction, and not its size. The other quantities are unchecked. No measured shift was compared for Sm. No measured shift was compared for Zr.", "limits": "There is no silicon channel, gate metal or fixed charge, and the layer was put at the interface by hand. The potentials have no explicit long-range electrostatics. PET-MAD's energies favour large dipoles more than r²SCAN's do, so it probably exaggerates differences between layers. The slab's free faces can set its gap. The melt's height is fixed by an assumed volume for each oxide, which the added thickness mostly repeats.", "note": "This is one small glass. Its step scatters from glass to glass by 0.6 to 1.2 V, depending on the layer, so only the mean of many is a prediction. A state's shares are as our DFT code divides it among the atoms, and another division would give other shares.", "caution": "Some of these results are doubtful; see the notes after them.", "zero_of_the_shifts": "The blank only adds HfO₂ to HfO₂, which should shift nothing, yet its vacuum step lies 0.26 ± 0.05 V from that of the stack with no layer, for an unknown cause. So the zero of these shifts is unsure by about that much, and those from the blank were mostly more negative than the measured ones.", "threshold_shift_of_all_cells_V": {"mean": -0.406, "standard_error": 0.067, "cells": 128, "mean_from_the_stack_with_no_layer": -0.142}, "r2SCAN": {"vacuum_step_hafnia_less_silica_eV": -1.43, "slab_gap_eV": 4.273, "highest_filled_state_shares": {"Si": 0.02, "O": 0.95, "Hf": 0.01, "Sm": 0.01, "Zr": 0.0}, "lowest_empty_state_shares": {"Si": 0.0, "O": 0.39, "Hf": 0.61, "Sm": 0.0, "Zr": 0.0}, "threshold_shift_V": 0.579, "largest_force_left_eV_per_angstrom": 0.726, "dopants": {"Sm": {"effective_coordination_number": 5.21, "oxygen_bond_angstrom": 2.314, "share_of_its_oxygens_on_Si": 0.44, "share_of_its_oxygens_on_Hf": 0.66}, "Zr": {"effective_coordination_number": 4.84, "oxygen_bond_angstrom": 2.058, "share_of_its_oxygens_on_Si": 0.45, "share_of_its_oxygens_on_Hf": 0.36}}, "Si_O_Si_bridges": 39, "oxygens_on_one_Si": 18, "O_O_bonds": 0}, "structure_from_the_learned_potentials": {"cell_angstrom": [10.5, 10.5, 29.0], "elements": "Si O Si O O O O O O Si O O O O Si Si O Si O Si O O O O Si O Si Si O O Si O O Si Si Si O O O Si O Si O O O Si Si Si Si O O O O O O O O O O O Si Si O O Si O O Si O O O O O O O Hf Hf O O Hf O O O Hf O O Hf O Hf O O Hf O Hf O O Hf Hf O O Hf O O Hf O O O O Hf Hf Hf O O O O O Hf O Hf O O O O O O O O Hf Hf O O O Hf Hf Hf O O O O O O Hf Hf O Sm Zr O O Sm Sm O O Zr O O O O O O Sm O O O Sm Sm", "tags": "000101000011010100011110011110011111011001010010000110010001110111100011112121111121212121212111112212112121222211122122222112111221221212221222111111111111111111111", "positions_angstrom": [[9.522, 5.212, 6.392], [1.116, 10.161, 7.602], [8.882, 2.516, 6.385], [10.186, 6.051, 18.217], [2.77, 6.05, 5.559], [9.836, 5.321, 12.544], [8.828, 3.955, 5.608], [6.67, 3.954, 8.958], [2.35, 8.626, 5.677], [1.227, 9.735, 6.012], [4.971, 5.681, 16.355], [7.792, 6.612, 12.927], [7.623, 1.512, 6.118], [1.89, 9.17, 12.03], [9.323, 7.994, 6.331], [3.344, 4.458, 9.188], [2.025, 3.406, 5.297], [4.542, 7.228, 8.842], [2.175, 1.933, 7.347], [4.806, 7.202, 15.837], [8.701, 1.218, 10.413], [0.388, 1.709, 9.15], [1.328, 1.394, 15.868], [5.944, 7.46, 8.023], [6.15, 8.318, 6.643], [4.796, 10.491, 11.551], [9.13, 6.658, 11.94], [9.932, 7.809, 9.445], [2.669, 0.51, 9.64], [8.635, 5.38, 7.759], [1.447, 2.0, 5.89], [7.016, 9.618, 10.394], [6.219, 2.421, 10.991], [6.941, 7.87, 13.591], [1.748, 1.174, 14.3], [9.903, 2.353, 10.257], [1.71, 0.561, 5.169], [4.242, 3.11, 9.45], [4.695, 8.249, 10.113], [3.375, 7.465, 6.127], [9.518, 6.581, 5.549], [6.566, 2.32, 12.573], [7.717, 8.217, 6.224], [4.325, 5.754, 9.442], [3.365, 7.484, 7.753], [2.111, 4.739, 6.273], [1.126, 7.806, 11.657], [8.258, 4.146, 8.734], [6.875, 0.624, 7.284], [3.033, 4.495, 7.568], [9.944, 7.774, 7.837], [5.977, 8.398, 12.463], [0.227, 2.529, 11.608], [5.924, 9.937, 6.736], [8.842, 2.826, 7.983], [9.556, 9.306, 9.916], [4.935, 7.755, 5.672], [0.576, 4.932, 6.771], [10.242, 9.147, 5.643], [0.906, 7.484, 10.08], [8.313, 10.315, 9.722], [5.782, 2.684, 9.433], [5.98, 1.523, 8.276], [8.926, 6.778, 10.321], [5.587, 9.222, 11.07], [9.154, 3.854, 10.076], [7.49, 3.524, 13.277], [1.67, 0.915, 8.5], [10.326, 1.927, 6.013], [8.086, 10.448, 8.129], [2.196, 4.42, 10.308], [8.5, 8.857, 20.022], [5.006, 1.469, 20.105], [3.752, 7.363, 14.656], [1.473, 4.612, 23.826], [8.475, 10.248, 18.591], [8.478, 6.057, 22.296], [1.125, 8.731, 15.591], [6.883, 1.06, 18.172], [10.173, 7.565, 19.641], [9.698, 8.842, 17.714], [6.374, 3.878, 18.461], [6.721, 2.222, 21.82], [6.862, 2.37, 19.696], [1.467, 2.169, 23.764], [7.156, 6.437, 17.937], [3.222, 3.465, 23.402], [1.336, 8.689, 19.193], [6.723, 3.472, 23.407], [10.057, 1.022, 17.997], [4.976, 9.863, 23.823], [10.319, 2.324, 19.681], [10.22, 7.464, 21.805], [1.466, 4.974, 18.658], [0.386, 0.519, 13.61], [2.978, 6.163, 18.16], [8.997, 0.088, 13.715], [3.095, 1.982, 19.622], [6.726, 10.192, 22.009], [8.479, 9.869, 23.821], [4.795, 5.131, 18.241], [3.226, 4.936, 22.011], [0.123, 3.564, 17.764], [6.809, 7.626, 19.648], [10.223, 10.191, 21.999], [5.385, 2.213, 13.642], [3.221, 2.214, 21.815], [8.445, 6.298, 20.176], [4.976, 0.806, 22.301], [10.226, 8.718, 23.389], [1.474, 0.803, 22.288], [10.215, 2.218, 21.809], [5.193, 8.916, 19.648], [2.277, 2.372, 13.351], [8.764, 5.843, 15.794], [8.474, 2.176, 23.772], [4.976, 6.054, 22.299], [3.25, 0.42, 18.234], [3.228, 8.717, 23.393], [6.736, 7.47, 21.814], [3.23, 7.463, 21.81], [3.228, 10.188, 22.002], [4.97, 4.615, 23.831], [10.364, 3.507, 14.614], [5.118, 6.224, 19.971], [1.476, 7.421, 23.758], [1.383, 0.975, 20.15], [8.441, 4.862, 17.932], [8.818, 4.623, 14.227], [8.486, 7.426, 23.771], [6.725, 4.942, 22.017], [8.211, 3.424, 16.357], [8.474, 0.81, 22.294], [1.475, 6.049, 22.292], [10.034, 2.373, 16.25], [4.969, 2.172, 23.776], [8.645, 3.531, 19.499], [4.981, 7.422, 23.769], [8.475, 4.62, 23.828], [10.225, 4.936, 22.007], [3.465, 3.617, 18.448], [6.731, 8.719, 23.399], [10.222, 3.466, 23.398], [1.477, 9.863, 23.813], [1.236, 9.959, 17.409], [5.159, 10.138, 17.809], [10.058, 7.964, 12.301], [8.525, 1.086, 20.189], [8.27, 7.81, 16.393], [6.539, 1.945, 15.466], [8.132, 8.827, 14.206], [1.334, 6.255, 20.209], [2.28, 8.502, 14.088], [7.542, 1.01, 12.878], [7.052, 9.012, 17.823], [6.276, 7.471, 15.031], [5.408, 0.344, 16.039], [1.798, 6.733, 12.659], [1.456, 3.48, 19.986], [2.868, 0.69, 11.706], [2.849, 10.474, 14.121], [4.507, 8.274, 17.028], [8.686, 0.914, 15.459], [1.354, 4.188, 12.27], [3.277, 7.812, 19.622]]}, "structure_after_r2SCAN": {"cell_angstrom": [10.5, 10.5, 29.0], "elements": "Si O Si O O O O O O Si O O O O Si Si O Si O Si O O O O Si O Si Si O O Si O O Si Si Si O O O Si O Si O O O Si Si Si Si O O O O O O O O O O O Si Si O O Si O O Si O O O O O O O Hf Hf O O Hf O O O Hf O O Hf O Hf O O Hf O Hf O O Hf Hf O O Hf O O Hf O O O O Hf Hf Hf O O O O O Hf O Hf O O O O O O O O Hf Hf O O O Hf Hf Hf O O O O O O Hf Hf O Sm Zr O O Sm Sm O O Zr O O O O O O Sm O O O Sm Sm", "tags": "000101000011010100011110011110011111011001010010000110010001110111100011112121111121212121212111112212112121222211122122222112111221221212221222111111111111111111111", "positions_angstrom": [[9.522, 5.212, 6.392], [1.116, 10.161, 7.602], [8.882, 2.516, 6.385], [10.673, 6.377, 17.874], [2.77, 6.05, 5.559], [10.005, 5.421, 12.44], [8.828, 3.955, 5.608], [6.67, 3.954, 8.958], [2.35, 8.626, 5.677], [1.227, 9.735, 6.012], [5.526, 5.918, 16.026], [8.114, 6.934, 12.9], [7.623, 1.512, 6.118], [2.349, 9.05, 11.893], [9.323, 7.994, 6.331], [3.329, 4.441, 9.168], [2.025, 3.406, 5.297], [4.542, 7.228, 8.842], [2.175, 1.933, 7.347], [5.3, 7.481, 15.68], [8.696, 1.074, 10.519], [0.457, 1.704, 9.333], [1.645, 1.605, 15.609], [5.944, 7.46, 8.023], [6.15, 8.318, 6.643], [5.222, 10.599, 11.314], [9.402, 6.803, 11.891], [10.146, 7.856, 9.413], [2.795, 0.458, 9.48], [8.635, 5.38, 7.759], [1.447, 2.0, 5.89], [7.241, 9.312, 10.31], [6.217, 2.581, 10.992], [7.204, 8.229, 13.371], [2.054, 1.127, 14.113], [9.835, 2.31, 10.348], [1.71, 0.561, 5.169], [4.232, 3.096, 9.428], [4.696, 8.28, 10.071], [3.375, 7.465, 6.127], [9.518, 6.581, 5.549], [6.592, 2.891, 12.539], [7.717, 8.217, 6.224], [4.278, 5.761, 9.466], [3.365, 7.484, 7.753], [2.111, 4.739, 6.273], [1.499, 7.735, 11.515], [8.258, 4.146, 8.734], [6.875, 0.624, 7.284], [3.033, 4.495, 7.568], [9.944, 7.774, 7.837], [5.995, 8.374, 12.356], [-0.151, 2.418, 11.886], [5.924, 9.937, 6.736], [8.842, 2.826, 7.983], [9.801, 9.377, 9.848], [4.935, 7.755, 5.672], [0.576, 4.932, 6.771], [10.242, 9.147, 5.643], [1.164, 7.503, 9.934], [8.425, 10.201, 9.68], [5.781, 2.698, 9.424], [5.98, 1.523, 8.276], [9.142, 6.865, 10.287], [5.748, 9.162, 10.946], [9.135, 3.802, 10.082], [7.46, 4.223, 12.959], [1.67, 0.915, 8.5], [10.326, 1.927, 6.013], [8.086, 10.448, 8.129], [2.116, 4.307, 10.202], [8.944, 9.084, 19.763], [5.512, 1.663, 19.756], [4.088, 7.621, 14.637], [1.952, 4.83, 23.48], [8.919, 10.479, 18.329], [8.957, 6.276, 21.949], [1.136, 8.651, 15.378], [7.341, 1.355, 17.798], [10.65, 7.839, 19.335], [10.196, 9.117, 17.563], [6.921, 4.177, 18.146], [7.2, 2.44, 21.474], [7.348, 2.642, 19.363], [1.946, 2.387, 23.417], [7.63, 6.753, 17.597], [3.701, 3.683, 23.056], [1.783, 8.949, 18.969], [7.202, 3.69, 23.06], [10.459, 1.283, 17.702], [5.455, 10.081, 23.476], [10.796, 2.58, 19.345], [10.699, 7.682, 21.458], [1.854, 5.253, 18.28], [0.781, 0.386, 13.396], [3.428, 6.29, 17.759], [9.306, 0.666, 13.158], [3.593, 2.187, 19.286], [7.205, 10.41, 21.663], [8.958, 10.088, 23.474], [5.282, 5.329, 17.889], [3.705, 5.154, 21.664], [0.493, 3.855, 17.41], [7.302, 7.85, 19.296], [10.702, 10.409, 21.652], [5.438, 2.738, 13.632], [3.7, 2.433, 21.468], [8.923, 6.477, 19.797], [5.455, 1.024, 21.954], [10.705, 8.936, 23.042], [1.953, 1.021, 21.941], [10.694, 2.436, 21.462], [5.774, 9.205, 19.426], [2.541, 2.289, 13.105], [9.225, 6.108, 15.582], [8.953, 2.394, 23.426], [5.455, 6.272, 21.953], [3.737, 0.58, 17.989], [3.706, 8.935, 23.046], [7.215, 7.688, 21.467], [3.709, 7.681, 21.464], [3.707, 10.406, 21.656], [5.449, 4.833, 23.484], [10.619, 3.69, 14.315], [5.598, 6.428, 19.622], [1.955, 7.64, 23.412], [1.84, 1.217, 19.806], [8.878, 5.218, 17.684], [8.949, 4.806, 14.13], [8.965, 7.644, 23.424], [7.204, 5.16, 21.67], [8.545, 3.672, 15.973], [8.953, 1.028, 21.948], [1.954, 6.267, 21.945], [10.354, 2.592, 15.963], [5.448, 2.39, 23.43], [9.128, 3.768, 19.2], [5.46, 7.64, 23.422], [8.954, 4.838, 23.481], [10.704, 5.154, 21.66], [4.132, 3.703, 18.075], [7.21, 8.938, 23.052], [10.7, 3.684, 23.052], [1.956, 10.081, 23.467], [1.702, 10.184, 17.105], [5.681, 10.375, 17.622], [10.48, 7.991, 12.195], [8.961, 1.342, 19.868], [9.063, 8.255, 15.85], [6.819, 2.055, 15.279], [8.348, 9.401, 13.561], [1.808, 6.478, 19.862], [2.471, 8.437, 13.976], [7.657, 1.714, 13.018], [7.583, 9.29, 17.459], [6.716, 7.945, 14.896], [5.715, 0.328, 15.767], [2.123, 6.639, 12.531], [1.972, 3.711, 19.543], [3.207, 0.643, 11.541], [3.125, 10.392, 14.161], [5.003, 8.398, 16.995], [9.168, 1.095, 15.096], [1.419, 4.122, 12.284], [3.793, 8.06, 19.224]]}, "notes_on_the_results": {"known_limit": "Where our DFT code holds a lanthanide's 4f shell in the core, it uses pslibrary's PAW files with an added f projector. That projector was set by agreement with VASP, so a repeat in VASP isn't wholly independent. "}, "run_times": ["melt and quench of 2 cells with the learned potential PET-MAD, 64 runs (165 atoms): 2,221 to 6,675 s each on 4 vCPUs (AMD EPYC, Intel Xeon).", "r²SCAN relaxation in our DFT code, 128 runs (165 atoms): 161 to 1,222 s each on 16 vCPUs (AMD EPYC, Intel Xeon).", "HSE06 single point in our DFT code, 4 runs (165 atoms): 526 to 1,057 s each on 16 vCPUs (AMD EPYC, Intel Xeon)."]}